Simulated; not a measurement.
{"formula": "Sr8Pd2Pt", "space_group": "C2/m", "property": "relaxed structure and formation energy", "method": {"name": "r²SCAN", "program": "our DFT code", "known_error": "On alloys and other crystals with few anions or none in our tests, it missed measured formation enthalpies by 0.05 eV per atom and volumes by 1.5% on average. Its competing phases and elements may have used any of our builds. Put on one zero, their energies agreed within 0.13 meV per atom in nine of ten, but about one magnetic run in fifty ended in another state."}, "notes": ["A learned potential took the relaxation's first steps, and DFT finished it. No distortion of lower symmetry was looked for, except any that an order of spins or orbitals brings, so the crystal may be unstable against one.", "The values with spin–orbit coupling rest on a further run, with no atom moved. All the others leave it out. In our tests on six compounds, our DFT code and VASP differed by 0.01 eV per atom on average in the coupling's effect on the formation energy.", "The hull is built from a list of measured and predicted phases of these elements, in the same method. Most of those were relaxed by a learned potential and then loosely by DFT, which in a few left the potential's cell as it was.", "In our tests the cohesive energies of 22 transition metals missed by 0.4 eV per atom on average, and a compound carries its elements' errors in proportion.", "The states at the Fermi level are averaged over about 0.1 eV.", "A label such as Sr1 counts that element's sites, in the structure's order.", "The formation energy is relative to fcc Sr (ferromagnetic in r²SCAN, unlike the real metal; the moments lower that metal by about 8 meV per Sr atom), fcc Pd (ferromagnetic in r²SCAN, unlike the real metal; the moments lower that metal by about 10 meV per Pd atom) and fcc Pt.", "Our list of phases has no other structure of this formula, so none was compared."], "values": {"formation_energy_eV_per_atom": -0.442, "energy_above_hull_meV_per_atom": 25, "cohesive_energy_eV_per_atom": 3.01, "band_gap_eV": 0.0, "states_at_fermi_level_per_eV_per_atom": 0.49, "unenhanced_sommerfeld_coefficient_mJ_per_K2_per_mol_of_atoms": 1.16, "density_g_per_cm3": 4.13, "volume_Å3_per_atom": 40.51, "magnetic_order": "none", "formation_energy_with_spin_orbit_eV_per_atom": -0.427, "band_gap_with_spin_orbit_eV": 0.0, "states_at_fermi_level_with_spin_orbit_per_eV_per_atom": 0.49, "dimensions_of_bonding": 3, "is_polar": false, "nearest_neighbours_Å": {"Sr–Pt": 2.95, "Sr–Pd": 3.08}, "neighbours": {"Sr1": "1 Pt at 2.95 Å and 1 Pd at 3.11 Å (Pt–Sr–Pd 170°)", "Sr2": "2 Pd at 3.08 and 3.38 Å (108° apart) and 1 Sr at 3.79 Å", "Sr3": "1 Pt at 3.00 Å, 2 Pd at 3.11 and 3.27 Å and 4 Sr at 3.88 to 4.07 Å", "Pd": "7 Sr at 3.08 to 3.38 Å", "Pt": "6 Sr (2 at 2.95 and 4 at 3.00 Å) [octahedron, angles 82 to 98°]"}, "lowest_mixture_of_other_formulas": [{"formula": "Sr7Pd3", "space_group": "Pnma", "share_of_atoms": 0.606, "formation_energy_eV_per_atom": -0.425, "structure_is_by_analogy": true}, {"formula": "Sr3Pt", "space_group": "P6_322", "share_of_atoms": 0.242, "formation_energy_eV_per_atom": -0.571, "structure_is_from": "OQMD"}, {"formula": "Sr4Pt", "space_group": "Cmce", "share_of_atoms": 0.151, "formation_energy_eV_per_atom": -0.469, "structure_is_from": "Alexandria"}], "energy_above_that_mixture_meV_per_atom": 25}, "structure": {"cell": {"a": 13.315, "b": 9.588, "c": 7.328, "beta": 107.7}, "sites": [["Sr", "4i", 0.138, 0, 0.7524], ["Sr", "4i", 0.4218, 0, 0.2366], ["Sr", "8j", 0.145, 0.2055, 0.2584], ["Pd", "4i", 0.3142, 0, 0.5547], ["Pt", "2a", 0, 0, 0]], "relaxed_in": "r²SCAN", "before_relaxation": {"source": "a calculated one from the Alexandria database", "space_group": "C2/m", "cell": {"a": 13.327, "b": 9.649, "c": 7.309, "beta": 107.76}, "sites": [["Sr", "4i", 0.1368, 0, 0.7477], ["Sr", "4i", 0.4222, 0, 0.2316], ["Sr", "8j", 0.1465, 0.2049, 0.2564], ["Pd", "4i", 0.3172, 0, 0.5561], ["Pt", "2a", 0, 0, 0]]}}, "notes_on_the_results": {"notes": ["The relaxed crystal is itself among the listed phases, one from Alexandria.", "No moments survive from a start with parallel spins."]}, "run_times": {"relaxation_and_ground_state": ["The learned potential PET-MAD, first guess at the structure, which DFT may not use (11 atoms): 14 s on 4 vCPUs (AMD EPYC).", "Our DFT code, r²SCAN single point, 2 runs (11 atoms): 15 s (75 k-points, light settings) and 42 s (24 k-points, spin-polarised) on 4 vCPUs (AMD EPYC).", "Our DFT code, r²SCAN single point (11 atoms, 75 k-points, spin-polarised, light settings): 15 s on 16 vCPUs (AMD EPYC).", "Our DFT code, r²SCAN relaxation, 2 runs (11 atoms): 15 s (105 k-points, 5 steps) and 20 s (196 k-points, 2 steps) on 16 vCPUs (AMD EPYC).", "Our DFT code, r²SCAN single point with band energies (11 atoms, 105 k-points, bands at 151 k-points): 27 s on 16 vCPUs (AMD EPYC).", "Our DFT code, r²SCAN single point with density of states (11 atoms, 45 k-points, 360-point k-mesh for the density of states): 10 s on 16 vCPUs (AMD EPYC).", "Our DFT code, r²SCAN+SOC single point with density of states (11 atoms, 45 k-points, 360-point k-mesh for the density of states): 51 s on 16 vCPUs (AMD EPYC).", "Together these used 42 vCPU-minutes."]}}